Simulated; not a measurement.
{"formula": "Co3Ni12Pt", "space_group": "P4/mmm", "property": "relaxed structure and formation energy", "method": {"name": "r²SCAN", "program": "dft", "known_error": "On magnetic metals in our tests, it missed measured formation enthalpies by 0.08 eV per atom and volumes by 2% on average. Its competing phases and elements may have used any of our builds. Put on one zero, their energies agreed within 0.13 meV per atom in nine of ten, but about one magnetic run in fifty ended in another state."}, "notes": ["A learned potential took the relaxation's first steps, and DFT finished it. No distortion of lower symmetry was looked for, except any that an order of spins or orbitals brings, so the crystal may be unstable against one.", "The values with spin–orbit coupling rest on a further run, with no atom moved and the spins started along c. All the others leave it out.", "The hull is built from a list of measured and predicted phases of these elements, in the same method. Most of those were relaxed by a learned potential and then loosely by DFT, which in a few left the potential's cell as it was.", "In our tests the cohesive energies of 22 transition metals missed by 0.4 eV per atom on average, and a compound carries its elements' errors in proportion.", "The states at the Fermi level are averaged over about 0.1 eV.", "A label such as Co1 counts that element's sites, in the structure's order.", "The formation energy is relative to ferromagnetic fcc Co (lower in r²SCAN than its usual form), ferromagnetic fcc Ni and fcc Pt.", "Our list of phases has no other structure of this formula, so none was compared.", "r²SCAN puts the magnetic metals Cr, Fe and Co too low in energy beside many of their compounds, so one that has been made can seem unstable, most of all where that element is among its competing phases. In our tests, the formation energies of CoSb, Co₂P, Zr₂Co, HfCo₂, FeGe, FeSi and Cr₃Si lay about 0.1 to 0.2 eV per atom above measured ones, but those of Pt's alloys with Cr or Fe (CrPt₃, FePt, FePt₃ and Fe₃Pt) lay about as far below.", "r²SCAN can give a metal moments that are too large, or that the real one lacks, and can choose the wrong order."], "values": {"formation_energy_eV_per_atom": -0.011, "energy_above_hull_meV_per_atom": 22, "cohesive_energy_eV_per_atom": 4.74, "band_gap_eV": 0.0, "states_at_fermi_level_per_eV_per_atom": 1.09, "unenhanced_sommerfeld_coefficient_mJ_per_K2_per_mol_of_atoms": 2.56, "density_g_per_cm3": 10.19, "volume_Å3_per_atom": 10.96, "magnetic_order": "ferromagnetic", "kind_of_order_is_decided_in_this_method": true, "net_moment_μB_per_formula_unit": 15.2, "formation_energy_with_spin_orbit_eV_per_atom": -0.01, "band_gap_with_spin_orbit_eV": 0.0, "states_at_fermi_level_with_spin_orbit_per_eV_per_atom": 1.09, "dimensions_of_bonding": 3, "is_polar": false, "nearest_neighbours_Å": {"Co–Ni": 2.44, "Ni–Ni": 2.44, "Ni–Pt": 2.52}, "neighbours": {"Co1 and Co2": "12 Ni at 2.44 to 2.52 Å [cuboctahedron]", "Ni1 and Ni3": "8 Ni at 2.44 to 2.46 Å and 4 Co at 2.52 Å [cuboctahedron]", "Ni2": "4 Pt at 2.52 Å and 8 Ni at 2.57 Å [cuboctahedron]", "Ni4": "4 Co (2 at 2.45 and 2 at 2.46 Å) and 8 Ni (2 at 2.45, 2 at 2.46 and 4 at 2.52 Å) [cuboctahedron]", "Ni5": "2 Co at 2.44 Å, 8 Ni (2 at 2.44, 4 at 2.52 and 2 at 2.57 Å) and 2 Pt at 2.57 Å [cuboctahedron]", "Pt": "12 Ni (4 at 2.52 and 8 at 2.57 Å) [cuboctahedron]"}, "shortest_distances_of_other_pairs_Å": {"Co–Co": 3.37, "Co–Pt": 3.52, "Pt–Pt": 3.57}, "lowest_mixture_of_other_formulas": [{"formula": "CoNi8", "space_group": "I4/mmm", "share_of_atoms": 0.75, "formation_energy_eV_per_atom": -0.007, "structure_is_from": "Alexandria"}, {"formula": "Co2NiPt", "space_group": "Cmcm", "share_of_atoms": 0.208, "formation_energy_eV_per_atom": -0.117, "structure_is_from": "our own calculations"}, {"formula": "Ni3Pt", "space_group": "Pm-3m", "share_of_atoms": 0.042, "formation_energy_eV_per_atom": -0.09, "structure_is_from": "the Materials Project"}], "energy_above_that_mixture_meV_per_atom": 22}, "structure": {"cell": {"a": 3.568, "c": 13.775}, "sites": [["Co", "1a", 0, 0, 0], ["Co", "2g", 0, 0, 0.2448], ["Ni", "1c", 0.5, 0.5, 0], ["Ni", "1d", 0.5, 0.5, 0.5], ["Ni", "2h", 0.5, 0.5, 0.2447], ["Ni", "4i", 0, 0.5, 0.1222], ["Ni", "4i", 0, 0.5, 0.3657], ["Pt", "1b", 0, 0, 0.5]], "relaxed_in": "r²SCAN", "before_relaxation": {"source": "a calculated one from the Alexandria database", "space_group": "P4/mmm", "cell": {"a": 3.562, "c": 14.197}, "sites": [["Co", "1a", 0, 0, 0], ["Co", "2g", 0, 0, 0.2461], ["Ni", "1c", 0.5, 0.5, 0], ["Ni", "1d", 0.5, 0.5, 0.5], ["Ni", "2h", 0.5, 0.5, 0.2447], ["Ni", "4i", 0, 0.5, 0.1224], ["Ni", "4i", 0, 0.5, 0.3664], ["Pt", "1b", 0, 0, 0.5]]}}, "run_times": {"relaxation_and_ground_state": ["The learned potential PET-OMat, first guess at the structure, which DFT may not use (16 atoms): 7 s on 4 vCPUs (Intel Xeon).", "r²SCAN single point, 27 runs (16 atoms): from 23 s (256 k-points, light settings) to 1.8 min (256 k-points, spin-polarised, light settings) on 4 vCPUs (Intel Xeon), summing to 30 min.", "r²SCAN single point, 5 runs (spin-polarised): from 22 s to 4.7 min (both of those: 32 atoms, 128 k-points, light settings) on 16 vCPUs, summing to 8.4 min.", "r²SCAN relaxation, 3 runs (spin-polarised): from 29 s (16 atoms, 256 k-points, 6 steps) to 94 s (32 atoms, 128 k-points, 5 steps) on 16 vCPUs, summing to 2.8 min.", "r²SCAN single point, 7 runs (32 atoms, 128 k-points, spin-polarised, light settings): 75 s to 5.5 min each on 16 vCPUs, summing to 25 min.", "r²SCAN single point, 14 runs (32 atoms, 128 k-points, spin-polarised, light settings): 11 to 46 min each on 32 vCPUs (Intel Xeon), summing to 6.4 h.", "r²SCAN single point, with its SCF unconverged, 6 runs (32 atoms, 128 k-points, spin-polarised, light settings): 6.5 to 25 min each on 16 vCPUs, summing to 88 min.", "r²SCAN single point with band energies (16 atoms, 1,352 k-points, bands at 141 k-points, spin-polarised): 2.1 min on 16 vCPUs (Intel Xeon).", "r²SCAN single point with density of states (16 atoms, 128 k-points, 1,024-point k-mesh for the density of states, spin-polarised): 35 s on 16 vCPUs (Intel Xeon).", "r²SCAN+SOC single point with density of states (16 atoms, 128 k-points, 1,024-point k-mesh for the density of states): 2.3 min on 16 vCPUs (Intel Xeon).", "Together these used 242 vCPU-hours."]}}